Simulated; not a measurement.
{"formula": "Zr3Pt3ZnIn2", "space_group": "Amm2", "property": "electric field gradients and quadrupole couplings", "method": {"name": "r²SCAN", "program": "dft", "known_error": "These runs use's own PAW data, which differ from the ground state's."}, "notes": ["The gradients are for atoms at rest. Vzz is the tensor's principal value of largest size. A coupling is the size of eQVzz/h, for the isotope's tabulated quadrupole moment Q (Stone, IAEA, INDC(NDS)-0833, 2021). A site's number counts its element's sites in the structure's order.", "Spin–orbit coupling is left out, which can move the gradients at and beside Pt and In. In our tests it moved some heavy elements' by next to nothing, and Bi's in Bi₂Se₃ by over half.", "At Zr1, Zr2, Zn and In, a coarser mesh of k-points may change the gradient by up to a quarter, or by 0.04 × 10²¹ V/m² where it is small."], "values": {"sites": {"Zr1": {"Vzz_1e21_V_per_m2": 5.94, "asymmetry": 0.08, "isotope": "91Zr", "quadrupole_coupling_size_MHz": 25.3, "highest_NQR_line_MHz": 7.58}, "Zr2": {"Vzz_1e21_V_per_m2": -2.03, "asymmetry": 0.24, "isotope": "91Zr", "quadrupole_coupling_size_MHz": 8.62, "highest_NQR_line_MHz": 2.56}, "Pt1": {"Vzz_1e21_V_per_m2": 21.4, "asymmetry": 0.21, "Vzz_axis": "along a"}, "Pt2": {"Vzz_1e21_V_per_m2": 35.7, "asymmetry": 0.26, "Vzz_axis": "along a"}, "Zn": {"Vzz_1e21_V_per_m2": 1.52, "asymmetry": 0.16, "isotope": "67Zn", "quadrupole_coupling_size_MHz": 4.48, "highest_NQR_line_MHz": 1.34}, "In": {"Vzz_1e21_V_per_m2": 7.11, "asymmetry": 0.51, "isotope": "115In", "quadrupole_coupling_size_MHz": 133, "highest_NQR_line_MHz": 21.6}}}, "structure": {"cell": {"a": 3.541, "b": 12.916, "c": 7.417}, "sites": [["Zr", "2a", 0, 0, 0], ["Zr", "4d", 0, 0.1903, 0.3807], ["Pt", "2a", 0, 0, 0.5675], ["Pt", "4e", 0.5, 0.1648, 0.0942], ["Zn", "2b", 0.5, 0, 0.3132], ["In", "4e", 0.5, 0.1324, 0.7241]], "relaxed_in": "r²SCAN", "starting_structure": "a calculated one from the Open Quantum Materials Database"}, "ground_state": {"method": "r²SCAN", "program": "dft", "energy_above_hull_meV_per_atom": 4, "magnetic_order": "none"}, "notes_on_the_results": {"notes": ["By Löwdin's projections in the DFT code, Pt1's d orbitals hold 9.04 electrons, and dxy + dx²−y² − (dxz + dyz)/2 − dz² is −0.09, with z along the axis of Vzz; Pt2's d orbitals hold 8.93 electrons, and dxy + dx²−y² − (dxz + dyz)/2 − dz² is −0.02, with z along the axis of Vzz. These counts move charge from anions to cations, so they compare only between sites with like neighbours, and to about 0.03 electron. A positive imbalance makes Vzz more positive, but uneven p orbitals, which aren't counted, often outweigh it.", "The gradient at Pt1 and Pt2 is what is left of large parts that cancel.", "We haven't compared a gradient at Pt1 and Pt2 with measurement, so the known error doesn't cover it."]}, "run_times": {"this_property": ["r²SCAN single point with electric field gradients (9 atoms, 2,304 k-points): 3.2 min on 4 vCPUs (Intel Xeon).", "r²SCAN single point with electric field gradients on a coarser k-mesh as a check (9 atoms, 1,080 k-points): 2.0 min on 4 vCPUs (Intel Xeon).", "r²SCAN single point (9 atoms, 540 k-points): 45 s on 4 vCPUs (AMD EPYC).", "Together these used 24 vCPU-minutes."]}}